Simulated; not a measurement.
{"formula": "Sb2Te2Se", "space_group": "R-3m", "property": "relaxed structure and ground state", "method": {"name": "revTPSS", "program": "VASP 6.6.1", "in_general": "The crystal is relaxed with density functional theory in VASP, a plane-wave PAW code, using revTPSS, a meta-GGA functional, with spin. DFT starts from a learned potential's guess (PET-MAD or PET-OMat) where that lies near the starting structure, and from the starting structure too where the guess goes far. A few collinear magnetic orders are tried wherever a moment survives, and the relaxation keeps the starting symmetry unless such an order lowers it. All this is at 0 K, for perfectly ordered crystals, without zero-point energy, spin–orbit coupling, a Hubbard U or long-range dispersion forces. VASP gives the energies, forces and stresses, and our own optimiser moves the atoms and the cell, with the stress corrected for the finite cutoff.", "caveats": ["In our tests this functional took one or more elements, which it isn't run on, to energies that seem too low by over 0.1 eV per atom. A compound could do the same."]}, "structure": {"cell": {"a": 4.188, "c": 30.455}, "sites": [["Sb", "6c", 0, 0, 0.392], ["Te", "6c", 0, 0, 0.2173], ["Se", "3a", 0, 0, 0]], "relaxed_in": "revTPSS", "starting_structure": "a measured one from the Crystallography Open Database", "before_relaxation": {"space_group": "R-3m", "cell": {"a": 4.188, "c": 29.937}, "sites": [["Sb", "6c", 0, 0, 0.3942], ["Te", "6c", 0, 0, 0.2146], ["Se", "3a", 0, 0, 0]]}}, "values": {"volume_Å3_per_atom": 30.84, "density_g_per_cm3": 6.22, "formation_energy_eV_per_atom": -0.194, "band_gap_eV": 0.0, "magnetic_order": "none"}, "measured": ["Measured at 302 K: a = 4.188 Å and c = 29.937 Å (Anderson and Krause, Acta Crystallographica B, 1974; COD 9007591). The relaxed volume is 1.7% larger. In the measured cell, the relaxed fractional coordinates put every atom within 0.09 Å of its measured place."], "notes_on_the_results": {"notes": ["Relaxed Sb₂Te₂Se: space group R-3m, 5 atoms in the primitive cell, 30.84 Å³ per atom, 6.22 g/cm³", "Neighbours: Sb has 3 Te at 2.98 Å and 3 Se at 3.01 Å [SbTe₃Se₃ octahedron]. Te has 3 Sb at 2.98 Å. Se has 6 Sb at 3.01 Å.", "The strongest bonds, judged by their lengths, form layers, and the shortest contact between those is Te–Te at 3.92 Å.", "DFT ends in this structure both from the starting structure and from a learned potential's guess.", "Formation energy: −0.194 eV per atom, from rhombohedral Sb (space group R-3m), trigonal Te (space group P3_121) and trigonal Se (space group P3_121).", "Magnetism: no moments survive from a start with parallel spins.", "Band gap (revTPSS): none, or under 0.05 eV, as the valence and conduction bands touch or nearly do. The density of states at the Fermi level, averaged over about 0.1 eV, is under 0.02 per eV per atom."]}, "run_times": {"this_calculation": ["VASP, revTPSS single point, 2 runs (5 atoms, 49 k-points, spin-polarised, light settings): 1.9 to 2.4 min each on 4 vCPUs (AMD EPYC).", "The learned potential PET-OMat, finite-difference Hessian to precondition DFT's relaxation, 4 runs (5 atoms): 9 to 15 s each on 4 vCPUs, summing to 44 s.", "VASP, revTPSS relaxation, 3 runs (5 atoms): from 3.2 min (49 k-points, 4 steps) to 9.3 min (100 k-points, 5 steps) on 4 vCPUs, summing to 16 min.", "VASP, revTPSS relaxation (5 atoms, 392 k-points, 3 steps): 3.8 min on 16 vCPUs (AMD EPYC).", "VASP, revTPSS single point with band energies (5 atoms, 392 k-points, bands at 423 k-points): 7.2 min on 16 vCPUs (AMD EPYC).", "Together these used 4.3 vCPU-hours."]}}